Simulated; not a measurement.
{"formula": "NbS3", "space_group": "P2_1/c", "property": "relaxed structure and formation energy", "method": {"name": "r²SCAN+rVV10", "program": "dft", "known_error": "On layered crystals in our tests, it missed measured formation enthalpies by 0.08 eV per atom and volumes by 1.9% on average. Its competing phases and elements may have used one too. Put on one zero, their energies agreed within 0.13 meV per atom in nine of ten, but about one magnetic run in fifty ended in another state."}, "notes": ["A learned potential took the relaxation's first steps, and DFT finished it. No distortion of lower symmetry was looked for, except any that an order of spins or orbitals brings, so the crystal may be unstable against one.", "The hull is built from a list of measured and predicted phases of these elements, in the same method. Most of those were relaxed by a learned potential and then loosely by DFT, which in a few left the potential's cell as it was.", "In our tests the cohesive energies of 22 transition metals missed by 0.4 eV per atom on average, and a compound carries its elements' errors in proportion.", "A label such as Nb1 counts that element's sites, in the structure's order.", "The formation energy is relative to bcc Nb and orthorhombic S₈."], "caution": "Some of these results are doubtful; see the notes after them.", "values": {"formation_energy_eV_per_atom": -0.952, "energy_above_hull_meV_per_atom": 21, "cohesive_energy_eV_per_atom": 4.95, "band_gap_eV": 0.47, "gap_is_direct": false, "least_direct_gap_eV": 0.76, "density_g_per_cm3": 4.09, "volume_Å3_per_atom": 19.21, "magnetic_order": "none", "dimensions_of_bonding": 2, "is_polar": false, "nearest_neighbours_Å": {"S–S": 2.01, "Nb–S": 2.45}, "neighbours": {"Nb1 and Nb2": "8 S at 2.45 to 2.67 Å and 1 Nb at 3.03 Å", "S1": "4 Nb (1 at 2.45, 1 at 2.49 and 2 at 2.64 Å)", "S2, S3, S5 and S6": "1 S at 2.01 Å and 2 Nb at 2.49 to 2.60 Å", "S4": "4 Nb (1 at 2.57, 1 at 2.58 and 2 at 2.67 Å)"}, "lowest_mixture_of_other_formulas": [{"formula": "NbS4", "space_group": "C2/c", "share_of_atoms": 0.625, "formation_energy_eV_per_atom": -0.763, "structure_is_by_analogy": true}, {"formula": "NbS2", "space_group": "P6_3/mmc", "share_of_atoms": 0.375, "formation_energy_eV_per_atom": -1.225, "structure_is_from": "the Materials Project"}], "energy_above_that_mixture_meV_per_atom": -16}, "measured": ["Measured on NbS3 (type II, P21/m): band gap 0.38 eV (Peierls (CDW) gap 2Δ, below the Peierls transition, resistivity).", "Measured on NbS3 (type II, P21/m): band gap 0.38 eV (Peierls gap 2Δ of the charge-density-wave state).", "Measured on NbS3 (distorted ZrSe3 type, P-1): density 4.143 g/cm³."], "structure": {"cell": {"a": 6.755, "b": 4.995, "c": 18.222, "beta": 90.07}, "sites": [["Nb", "4e", 0.0973, 0.1346, 0.1723], ["Nb", "4e", 0.3508, 0.6351, 0.3231], ["S", "4e", 0.1144, 0.6348, 0.2184], ["S", "4e", 0.1328, 0.0729, 0.9184], ["S", "4e", 0.1324, 0.6701, 0.9219], ["S", "4e", 0.3661, 0.135, 0.272], ["S", "4e", 0.3763, 0.1646, 0.5928], ["S", "4e", 0.3772, 0.5673, 0.5937]], "relaxed_in": "r²SCAN+rVV10", "before_relaxation": {"source": "a calculated one from the Open Quantum Materials Database", "space_group": "P2_1/c", "cell": {"a": 6.788, "b": 5.006, "c": 18.605, "beta": 90.09}, "sites": [["Nb", "4e", 0.0974, 0.1373, 0.1734], ["Nb", "4e", 0.3511, 0.6376, 0.3221], ["S", "4e", 0.1142, 0.6375, 0.2191], ["S", "4e", 0.1328, 0.0708, 0.9161], ["S", "4e", 0.1326, 0.6671, 0.9193], ["S", "4e", 0.3662, 0.1376, 0.2715], ["S", "4e", 0.3765, 0.1623, 0.5952], ["S", "4e", 0.377, 0.5652, 0.596]]}}, "notes_on_the_results": {"notes": ["With a gap as narrow as this crystal's, r²SCAN+rVV10 can put the wrong valley lowest, as it does in Ge.", "Through its 8 S, each Nb shares faces with 2 Nb, edges with 4 Nb, and corners with 2 Nb.", "The strongest bonds, judged by their lengths, form layers, and the shortest contact between those is S–S at 3.55 Å.", "The crystal lies 21 meV per atom above another structure of this formula, one from the Materials Project in space group P2_1/m. That structure has a formation energy of −0.973 eV per atom and 18.9 Å³ per atom, and is listed with 24 atoms in its primitive cell. On its own mesh of k-points, that structure's gap is zero in r²SCAN+rVV10. The Materials Project or the COD lists a sample in that space group.", "No moments survive from a start with parallel spins.", "The band gap is indirect, from a point near k = (0.29, 0.06, −0.02) to a point near k = (0, 0.45, 0). The least direct gap lies at a point near k = (0, 0.45, 0). Here k is in the reciprocal axes of the conventional cell.", "In r²SCAN+rVV10, a gap as narrow as this crystal's is often half the real one, or less."]}, "run_times": {"relaxation_and_ground_state": ["The learned potential PET-MAD, first guess at the structure, which DFT may not use (32 atoms): 14 s on 4 vCPUs (Intel Xeon).", "r²SCAN+rVV10 single point, 2 runs (32 atoms): 12 s (16 k-points, spin-polarised) and 18 s (96 k-points) on 16 vCPUs (AMD EPYC).", "r²SCAN+rVV10 relaxation, 2 runs (32 atoms): 17 s (60 k-points, 2 steps) and 27 s (40 k-points, 8 steps) on 16 vCPUs (AMD EPYC).", "r²SCAN+rVV10 single point with band energies, 3 runs (32 atoms, 40 k-points): from 12 s (bands at 9 k-points) to 30 s (bands at 97 k-points) on 16 vCPUs (AMD EPYC), summing to 57 s.", "Together these used 36 vCPU-minutes."]}}